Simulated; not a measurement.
{"formula": "La2SnF8", "space_group": "C2/m", "property": "band gap", "method": {"name": "HSE06, without phonons or spin–orbit coupling, but for the values that name the coupling", "program": "dft"}, "notes": ["The change that spin–orbit coupling makes to the gap is from HSE06 made self-consistent with it.", "Coordinates of k are in the reciprocal axes of the conventional cell."], "structure": {"cell": {"a": 14.515, "b": 4.006, "c": 5.841, "beta": 112.19}, "sites": [["La", "4i", 0.3286, 0, 0.3261], ["Sn", "2a", 0, 0, 0], ["F", "4i", 0.0973, 0, 0.4479], ["F", "4i", 0.1754, 0, 0.9542], ["F", "4i", 0.2896, 0, 0.6859], ["F", "4i", 0.4731, 0, 0.2219]], "relaxed_in": "r²SCAN", "starting_structure": "a calculated one from the Alexandria database"}, "values": {"band_gap_eV": 5.6, "gap_type": "indirect", "valence_top_at": "zone-boundary point k = (0.5, 0.5, 0)", "conduction_bottom_at": "zone-boundary point k = (1, 0, 0)", "least_direct_gap_eV": 5.81, "least_direct_gap_at": "zone-boundary point k = (0.5, 0.5, 0)", "band_gap_with_spin_orbit_eV": 5.55, "least_direct_gap_with_spin_orbit_eV": 5.73}, "ground_state": {"method": "r²SCAN", "program": "dft", "energy_above_hull_meV_per_atom": 64, "band_gap_eV": 4.67, "band_gap_with_spin_orbit_eV": 4.62, "magnetic_order": "none"}, "notes_on_the_results": {"on_the_method": {"known_error": "In our tests on ten ionic halides to which it gave 4 to 6 eV, HSE06 was 1.1 to 2.6 eV narrower than the measured band gap."}}, "run_times": {"this_property": ["HSE06 single point with band energies, 2 runs (11 atoms, 36 k-points): 7 s (bands at 1 k-point) and 13 s (bands at 4 k-points) on 16 vCPUs (AMD EPYC).", "HSE06+SOC single point with band energies (11 atoms, 36 k-points, bands at 1 k-point): 43 s on 16 vCPUs (AMD EPYC).", "Together these used 17 vCPU-minutes."]}}